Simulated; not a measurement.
{"title": "GeH₃SiH₃(g) → GeH₂SiH₃* + H*, at facing atoms of two dimer rows (bare Si and bare Si) on Si(001)-2×1", "sort": "dissociative adsorption", "process": "epitaxy on Si from the vapour, or its doping, pretreatment or contamination", "equation": "GeH₃SiH₃(g) → GeH₂SiH₃* + H*", "surface": "Si(001)-2×1: rows of dimers, eight to a cell. It is clean. The site is facing atoms of two dimer rows (Si and Si), which are bare. In the equation, * marks a group on the surface.", "molecules": ["germylsilane"], "series": [{"series": "dissociative adsorption, as the reaction changes (crystal: Si; face: (001)-2×1; cover of the other sites: none; at facing atoms of two dimer rows (bare Si and bare Si))", "what_changes": "the reaction", "here": "GeH₃SiH₃(g) → GeH₂SiH₃* + H*"}, {"series": "dissociative adsorption, as the site changes (reaction: GeH₃SiH₃(g) → GeH₂SiH₃* + H*; crystal: Si; face: (001)-2×1; cover of the other sites: none)", "what_changes": "the site", "here": "at facing atoms of two dimer rows (bare Si and bare Si)"}], "method": {"slab": "The slab has 7 atomic layers, and was built at the bulk's r²SCAN+rVV10 lattice constants. Its lowest two layers are held, as is the underside's ending of H. The top's reconstruction and cover were chosen, and weren't tested against others. For this record DFT relaxed all but the 64 held atoms of the slab's 144 (Si₁₁₂H₃₂), in a periodic cell of 15.37 by 15.37 Å at 90° (2.36 nm²) that is 27.5 Å high. Any DFT that went into making the slab beforehand, as for its lattice constants, was done in our DFT code, another plane-wave PAW code.", "dft": "Plane-wave PAW DFT in VASP 6.6.1, with a cutoff of 500 eV, the single k-point (0.25, 0.25), Gaussian smearing of 0.02 eV and a dipole correction. Each gas is one molecule in a box, at the same cutoff. The PAW datasets are VASP's Ge_d, H_GW and Si, whose projectors are applied in real space on slabs. Structures were converged on r²SCAN+rVV10's own forces, to 0.03 eV/Å unless a doubt says otherwise, by our optimiser, in which a learned potential only chooses the next point. Each energy is then a single point from a fresh start, with its total moment held at a whole number. Where a closed shell on a slab had orbitals that polarise easily, or a narrow gap, a start with opposed moments was tried too, and a triplet if that won, if the gap was narrow or, in r²SCAN+rVV10, if one atom had filled and empty levels close together. A molecule with a small gap was tried at other total moments. Other methods began from r²SCAN+rVV10's moments, and on a slab kept an open shell's total. The lowest state is given, and that search can miss a lower one. The values in HSE06-D3(BJ), rev-vdW-DF2 and RPBE are such single points on r²SCAN+rVV10's structures, and not those methods' own minima or saddles. RPBE has no dispersion term, so can put a state that dispersion binds, as it does a large adsorbed molecule, far too high. Short launches in RPBE start each run, seed its spins, and print the charges of r²SCAN+rVV10's orbitals, which they then hold still. Their energies and forces, of which VASP can warn, aren't used.", "search": "Paths were searched with the potential PET-MAD (PET-MAD-S 1.6, learned from r²SCAN without spin), with D3(BJ) added. From 2 choices of reacting atoms it relaxed 112 poses with the bonds half made, tried to climb from 16 of them to saddles, and drove the bonds from 10 other starts, and found 14 paths, repeats included. One of the lowest paths was then tried in DFT. A lower path, or another reaction altogether, may exist. Any barrier between the gas and the path's start wasn't searched for in DFT.", "zero_point_terms": "They are harmonic, from the vibrations of 16 atoms at and around the reacting bonds, with all the others held. Each is for r²SCAN+rVV10's own states, and needn't suit a method whose value is between others. DFT's are from central differences of 0.03 Å, which soften the turning of an X–H, so that a free H₂'s or HF's reads up to about 200i cm⁻¹. "}, "known_errors": ["This sort of step missed our check against measurements. Against 3 measured activation energies of hydrides' and HCl's sticking on Si(001) and Ge(001), with zero-point terms added and the lowest of our mechanisms for each, r²SCAN+rVV10 was off by 0.33 eV on average (98% of their mean size), and too low in each. On the same structures the error was 0.26 eV (77%) in HSE06-D3(BJ), 0.21 eV (62%) in rev-vdW-DF2, 0.19 eV (57%) in RPBE. An apparent activation energy of sticking is only a rough measure of the saddle's energy from the gas. These checks, and any counts of repeated searches, are from calculations in our DFT code, another code. On our DFT code's structures for 81 cases, VASP's barriers and energies differed from that code's by a mean 0.016 eV in r²SCAN+rVV10 (1.4% of their mean size), by 0.009 eV or less in HSE06-D3(BJ) and RPBE (under 1%), and by 0.031 eV in rev-vdW-DF2 (3%). In the 38 quickest of 64 cases that were repeated whole, r²SCAN+rVV10's values differed by a median 0.013 eV (1%). But three of those searches ended with another path or site, and had values up to fourfold, or 1.5 eV, apart.", "In 94 random steps of this kind, a second search with two to four times the tries found a path more than 0.1 eV lower, or one with no barrier, in 6, where barriers averaged 1.0 eV. Six slower ones hadn't ended, and neither search can find a mechanism that wasn't among its routes.", "In our DFT code, a finer k-mesh moved barriers and reaction energies by under 0.01 eV on average (under 1%), and by 0.17 eV at most.", "Energies are electronic ones, extrapolated to no smearing, with no zero-point, thermal or entropy terms and no spin–orbit coupling. They hold for this slab and coverage, and the slab's size wasn't varied for this case."], "doubts": ["Some of these results are doubtful; see the notes after them."], "reacting_bonds": {"site_and_mechanism": "GeH₂SiH₃ goes to a surface Si atom and H to the other", "bonds_to_form": ["Ge145–Si11", "H150–Si10"], "bonds_to_break": ["Ge145–H150"]}, "outcome": "No barrier was found along this path. DFT followed it downhill to the reacted state. It starts 0.24 eV below the reactants apart, with the gas's nearest atom 3.1 Å from one of the surface's. That took a rough scan of the bonds' lengths out of a shallow minimum, which rose by no more than 0.01 eV. The gas can also stay whole, as the adsorbed complex, and the barrier from that is unknown.", "values": [{"quantity": "barrier from the path's start to its end", "definition": "No saddle was found, in r²SCAN+rVV10. The other methods didn't test that.", "eV": {"r²SCAN+rVV10": 0.0}}, {"quantity": "adsorption energy", "definition": "The energy of the adsorbed complex less that of the reactants apart. It's negative where the gas binds, before it reacts. Only places near the reacting sites were searched.", "eV": {"r²SCAN+rVV10": -0.74, "HSE06-D3(BJ)": -0.91, "rev-vdW-DF2": -0.71, "RPBE": 0.06}, "agreement": "The slab's 3 methods with dispersion agree on the sign, and span 0.20 eV, or 27% of r²SCAN+rVV10's value. RPBE, without dispersion, has the opposite sign to r²SCAN+rVV10.", "zero_point_term_to_add_eV": {"r²SCAN+rVV10": 0.01}}, {"quantity": "reaction energy", "definition": "The energy of the path's end less that of the reactants apart. It's negative where the step releases energy. The product is the minimum in which this path ends, relaxed again from a start with unpaired spins, and may not be the lowest.", "eV": {"r²SCAN+rVV10": -2.51, "HSE06-D3(BJ)": -2.57, "rev-vdW-DF2": -2.07, "RPBE": -1.38}, "agreement": "The slab's 3 methods with dispersion agree on the sign, and span 0.50 eV, or 20% of r²SCAN+rVV10's value. RPBE, without dispersion, has the same sign as r²SCAN+rVV10.", "zero_point_term_to_add_eV": {"r²SCAN+rVV10": 0.04}}], "notes": ["HSE06-D3(BJ)'s exact exchange is on VASP's coarser grid (PRECFOCK = Fast). "], "states": {"about": "All of these are r²SCAN+rVV10's, unless a key names another method. An atom's number is its place in the cell, and a bonded neighbour is any atom within about 1.3 times the sum of the covalent radii, which at a saddle can be a mere contact. Energies count from the surface before the step, with any arriving gas far away. Stiff vibrations are the harmonic ones above 1300 cm⁻¹, of the atoms around the reacting bonds alone. An atom's moment is that within its Voronoi cell. A slab's gap and edges are those of the whole thin slab at its k-points, surface states and underside included, so they aren't the material's own. Those points omit Γ, so they can overstate even the slab's gap, and serve only to compare states. Where a molecule has no bound empty level, its LUMO is a state of its box. The dipole is the whole cell's, and is positive where its positive end is on top. Bader's charges are left out where their basins were doubtful, and on a slab with covalent bonds between like atoms, where their signs can mislead. Hirshfeld's are on another scale, and are usually several times smaller. ", "in_order": [{"state": "the surface before the step", "is": "a minimum", "bonded_neighbours_Å": {"Si10": "Si22 2.33, Si26 2.33, Si9 2.34", "Si11": "Si12 2.34, Si23 2.39, Si27 2.39"}, "hirshfeld_charges_e": {"Si10": 0.1, "Si11": -0.08}, "gap_eV": {"r²SCAN+rVV10": 0.58, "HSE06-D3(BJ)": 0.94}, "band_edges_from_the_vacuum_eV": {"r²SCAN+rVV10": {"highest_filled": -5.35, "lowest_empty": -4.77}, "HSE06-D3(BJ)": {"highest_filled": -5.5, "lowest_empty": -4.56}}, "dipole_e_Å": -0.33}, {"state": "the arriving gas", "is": "a molecule of GeSiH₆", "lengths_Å": {"Ge145–H150": 1.53}, "stiff_vibrations_per_cm": [2130, 2144, 2145, 2215, 2228, 2229], "bonded_neighbours_Å": {"Ge145": "H151 1.53, H150 1.53, H152 1.53, Si146 2.36", "H150": "Ge145 1.53"}, "hirshfeld_charges_e": {"Ge145": 0.18, "H150": -0.06}, "homo_lumo_gap_eV": {"r²SCAN+rVV10": 7.08, "HSE06-D3(BJ)": 7.29}}, {"state": "the adsorbed complex", "is": "a minimum off the path, the lowest that was found with the gas whole, which may lie at another site", "energy_eV": -0.74, "lengths_Å": {"Ge145–H150": 1.63, "H150–Si10": 1.75, "Ge145–Si10": 3.17}, "stiff_vibrations_per_cm": [1720, 2130, 2164, 2210, 2234, 2238], "bonded_neighbours_Å": {"Si10": "H150 1.75, Si22 2.35, Si26 2.35, Si9 2.41", "Ge145": "H151 1.52, H152 1.53, H150 1.63, Si146 2.37", "H150": "Ge145 1.63, Si10 1.75"}, "hirshfeld_charges_e": {"Si10": 0.09, "Ge145": 0.25, "H150": -0.06}, "gap_eV": {"r²SCAN+rVV10": 0.6, "HSE06-D3(BJ)": 0.96}, "dipole_e_Å": 0.11}, {"state": "the path's start", "is": "no minimum, but the point from which DFT's free relaxation began, as the potential's search placed it", "energy_eV": -0.24, "lengths_Å": {"Ge145–Si11": 4.12, "H150–Si10": 3.13, "Ge145–H150": 1.54}}, {"state": "the path's end", "is": "a minimum", "energy_eV": -2.51, "lengths_Å": {"Ge145–Si11": 2.38, "H150–Si10": 1.49, "Ge145–H150": 3.99}, "stiff_vibrations_per_cm": [1778, 2101, 2119, 2158, 2211, 2251], "bonded_neighbours_Å": {"Si10": "H150 1.49, Si26 2.36, Si22 2.36, Si9 2.39", "Si11": "Si23 2.35, Si27 2.37, Si12 2.39, Ge145 2.38", "Ge145": "H151 1.53, H152 1.53, Si11 2.38, Si146 2.38", "H150": "Si10 1.49"}, "hirshfeld_charges_e": {"Si10": 0.06, "Si11": 0.01, "Ge145": 0.12, "H150": -0.07}, "moments_muB": {"cell": 0.0, "Si12": 0.65, "Si9": -0.63}, "gap_eV": {"r²SCAN+rVV10": 0.6, "HSE06-D3(BJ)": 0.94}, "dipole_e_Å": 0.1, "other_bonds_since_the_reactants": "Si7–H149 formed"}]}, "structures": {"about": "Positions in Å of the reacting groups and the atoms that hold them, with the vacuum along +z. The slab is periodic in its plane, so two bonded atoms may be printed a cell apart. The minima and saddles are r²SCAN+rVV10's.", "the path's start": "Si7 8.68 3.84 14.53; Si9 0.63 7.69 15.27; Si10 2.87 7.69 14.55; Si11 8.32 7.69 15.25; Si12 10.55 7.69 14.53; Si22 3.74 5.66 13.80; Si23 7.79 5.87 13.80; Si26 3.74 9.72 13.80; Si27 7.80 9.51 13.80; Ge145 5.59 7.20 18.28; Si146 4.05 6.84 20.04; H147 4.78 6.65 21.32; H148 3.15 8.01 20.18; H149 3.23 5.63 19.77; H150 4.86 7.43 16.95; H151 6.45 8.43 18.56; H152 6.51 6.00 18.10", "the path's end": "Si7 8.66 3.85 14.69; Si9 0.81 7.69 14.93; Si10 3.20 7.69 14.96; Si11 8.48 7.63 14.94; Si12 10.86 7.67 14.87; Si22 3.74 5.71 13.79; Si23 7.82 5.78 13.65; Si26 3.73 9.67 13.80; Si27 7.78 9.57 13.78; Ge145 7.56 7.16 17.09; Si146 7.79 4.83 17.58; H147 9.07 4.45 18.22; H148 6.63 4.25 18.29; H149 7.77 4.00 16.26; H150 3.67 7.69 16.38; H151 8.23 7.91 18.24; H152 6.06 7.44 17.12"}, "notes_on_the_results": {"doubts": ["A further relaxation, which began with an unpaired electron on each lone dangling bond, lowered the path's end by 0.31 eV in r²SCAN+rVV10, and the values use that form. The way to it wasn't calculated, and any other state with two such bonds may be too high by about as much."]}, "run_times": ["relaxations with the learned potential PET-MAD and D3(BJ) (144 atoms): 48 s on 8 vCPUs (AMD EPYC).", "r²SCAN+rVV10 relaxation in VASP, with the learned potential PET-MAD choosing the steps, 7 runs (144 to 155 atoms): 725 to 5,378 s each on 32 vCPUs (AMD EPYC, Intel Xeon).", "r²SCAN+rVV10 single point in VASP, after a rough start in RPBE, 8 runs (144 to 152 atoms): 917 to 5,287 s each on 32 vCPUs (AMD EPYC, Intel Xeon).", "search for the step's paths with the learned potential PET-MAD and D3(BJ) (152 atoms): 3,332 s on 16 vCPUs (Intel Xeon).", "r²SCAN+rVV10 relaxation of a molecule in VASP, with the learned potential PET-MAD choosing the steps (8 atoms): 494 s on 8 vCPUs (Intel Xeon).", "r²SCAN+rVV10 single point of a molecule in VASP, after a rough start in RPBE (8 atoms): 116 s on 8 vCPUs (Intel Xeon).", "r²SCAN+rVV10 search for saddles and their ends in VASP, with the learned potential PET-MAD choosing the steps (152 atoms): 8,051 s on 32 vCPUs (AMD EPYC).", "rev-vdW-DF2 single point of a molecule in VASP, after a rough start in RPBE (8 atoms): 48 s on 8 vCPUs (AMD EPYC).", "RPBE single point of a molecule in VASP, after a rough start in RPBE (8 atoms): 29 s on 8 vCPUs (Intel Xeon).", "HSE06-D3(BJ) single point of a molecule in VASP, after a rough start in RPBE (8 atoms): 38 s on 8 vCPUs (Intel Xeon).", "rev-vdW-DF2 single point in VASP, after a rough start in RPBE, 2 runs (144 to 152 atoms): 475 to 588 s each on 16 vCPUs (AMD EPYC).", "RPBE single point in VASP, after a rough start in RPBE, 2 runs (144 to 152 atoms): 305 to 387 s each on 16 vCPUs (AMD EPYC, Intel Xeon).", "HSE06-D3(BJ) single point in VASP, after a rough start in RPBE, 3 runs (144 to 152 atoms): 1,220 to 2,929 s each on 32 vCPUs (AMD EPYC).", "rev-vdW-DF2 single point in VASP, after a rough start in RPBE (152 atoms): 482 s on 32 vCPUs (Intel Xeon).", "RPBE single point in VASP, after a rough start in RPBE (152 atoms): 793 s on 32 vCPUs (AMD EPYC).", "r²SCAN+rVV10 force constants by finite differences in VASP, 3 runs (144 to 152 atoms): 10,867 to 49,963 s each on 32 vCPUs (AMD EPYC).", "r²SCAN+rVV10 force constants by finite differences in VASP (8 atoms): 1,633 s on 8 vCPUs (Intel Xeon)."]}